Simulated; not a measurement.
{"formula": "SbF5", "space_group": "C2/c", "property": "relaxed structure and formation energy", "method": {"name": "r²SCAN+rVV10", "program": "dft", "known_error": "On crystals of molecules or chains in our tests, it missed measured formation enthalpies by 0.07 eV per atom and volumes by 3% on average; but in 131 F-rich crystals, r²SCAN+rVV10, mostly without a U, made every volume smaller than the measured one, by 6% on average. Its competing phases and elements may have used one too. Put on one zero, their energies agreed within 0.13 meV per atom in nine of ten, but about one magnetic run in fifty ended in another state."}, "notes": ["The values with spin–orbit coupling rest on a further run, with no atom moved. All the others leave it out.", "The hull is built from a list of measured and predicted phases of these elements, in the same method. Most of those were relaxed by a learned potential and then loosely by DFT, which in a few left the potential's cell as it was.", "A label such as F1 counts that element's sites, in the structure's order.", "The formation energy is relative to rhombohedral Sb and F₂ molecules.", "The gap of a halide in r²SCAN+rVV10 is typically 25 to 35% too narrow, by our tests."], "caution": "Some of these results are doubtful; see the notes after them.", "values": {"formation_energy_eV_per_atom": -2.434, "energy_above_hull_meV_per_atom": 0, "cohesive_energy_eV_per_atom": 3.64, "band_gap_eV": 4.79, "gap_is_direct": false, "least_direct_gap_eV": 4.92, "density_g_per_cm3": 4.49, "volume_Å3_per_atom": 13.37, "magnetic_order": "none", "formation_energy_with_spin_orbit_eV_per_atom": -2.427, "band_gap_with_spin_orbit_eV": 4.79, "least_direct_gap_with_spin_orbit_eV": 4.92, "dimensions_of_bonding": 1, "is_polar": false, "nearest_neighbours_Å": {"Sb–F": 1.85}, "neighbours": {"Sb": "6 F (2 at 1.85, 2 at 1.86 and 2 at 2.03 Å) [SbF₆ octahedron]", "F1": "2 Sb at 2.03 Å (136° apart)", "F2": "1 Sb at 1.86 Å", "F3": "1 Sb at 1.85 Å"}, "shortest_distances_of_other_pairs_Å": {"Sb–Sb": 3.78}, "lowest_mixture_of_other_formulas": [{"formula": "Sb7F29", "space_group": "P2_1/c", "share_of_atoms": 0.857, "formation_energy_eV_per_atom": -2.494, "structure_is_from": "the Materials Project"}, {"formula": "F2", "space_group": "Cmce", "share_of_atoms": 0.143, "formation_energy_eV_per_atom": -0.092, "structure_is_from": "the Materials Project"}], "energy_above_that_mixture_meV_per_atom": -284}, "structure": {"cell": {"a": 9.496, "b": 4.891, "c": 7.557, "beta": 113.87}, "sites": [["Sb", "4a", 0, 0, 0], ["F", "4e", 0, 0.1543, 0.25], ["F", "8f", 0.0925, 0.314, 0.959], ["F", "8f", 0.1924, 0.1523, 0.6382]], "relaxed_in": "r²SCAN+rVV10", "before_relaxation": {"source": "a calculated one from the Alexandria database", "space_group": "C2/c", "cell": {"a": 9.214, "b": 6.193, "c": 7.911, "beta": 115.46}, "sites": [["Sb", "4a", 0, 0, 0], ["F", "4e", 0, 0.0939, 0.25], ["F", "8f", 0.0639, 0.2799, 0.9687], ["F", "8f", 0.2171, 0.0829, 0.6285]]}}, "notes_on_the_results": {"notes": ["DFT reaches this structure both by itself and after a learned potential has taken the relaxation's first steps. No distortion of lower symmetry was looked for, except any that an order of spins or orbitals brings, so the crystal may be unstable against one.", "The crystal's relaxation moved far from the starting structure.", "Through its 6 F, Sb shares corners with 2 Sb (Sb–F–Sb 136°).", "The strongest bonds, judged by their lengths, form chains, and the shortest contact between those is F–F at 2.77 Å.", "Another structure of this formula, one built by analogy with a form of BiF₅, in space group I4/m, lies 3 meV per atom below the crystal, which counts as a tie, and has nearly the same volume.", "No moments survive from a start with parallel spins.", "The band gap is indirect, from the zone-boundary point k = (0.5, 0.5, 0) to Γ. The least direct gap lies at Γ. Here k is in the reciprocal axes of the conventional cell."]}, "run_times": {"relaxation_and_ground_state": ["The learned potential PET-MAD, first guess at the structure, which DFT may not use (12 atoms): 19 s on 4 vCPUs (AMD EPYC).", "r²SCAN+rVV10 single point, 3 runs (12 atoms): from 7 s (48 k-points) to 10 s (60 k-points, spin-polarised) on 4 vCPUs (AMD EPYC), summing to 26 s.", "r²SCAN+rVV10 relaxation, 3 runs (12 atoms): from 7 s (48 k-points, 5 steps) to 9 s (60 k-points, 9 steps) on 16 vCPUs (AMD EPYC), summing to 23 s.", "r²SCAN+rVV10 relaxation (12 atoms, 32 k-points, 9 steps): 20 s on 4 vCPUs (AMD EPYC).", "r²SCAN+rVV10 single point with band energies (12 atoms, 60 k-points, bands at 134 k-points): 8 s on 16 vCPUs (AMD EPYC).", "r²SCAN+rVV10 single point with band energies (12 atoms, 60 k-points, bands at 30 k-points): 9 s on 4 vCPUs (AMD EPYC).", "r²SCAN+rVV10+SOC single point with band energies (12 atoms, 48 k-points, bands at 12 k-points): 8 s on 16 vCPUs (AMD EPYC).", "Together these used 15 vCPU-minutes."]}}